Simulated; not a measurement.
{"formula": "La5YS6", "space_group": "C2/m", "property": "relaxed structure and formation energy", "method": {"name": "r²SCAN", "program": "dft", "known_error": "On compounds other than oxides and halides in our tests, it missed measured formation enthalpies by 0.06 eV per atom and volumes by 1.6% on average. Its competing phases and elements may have used one too. Put on one zero, their energies agreed within 0.13 meV per atom in nine of ten, but about one magnetic run in fifty ended in another state."}, "notes": ["A learned potential took the relaxation's first steps, and DFT finished it. No distortion of lower symmetry was looked for, except any that an order of spins or orbitals brings, so the crystal may be unstable against one.", "The hull is built from a list of measured and predicted phases of these elements, in the same method. Most of those were relaxed by a learned potential and then loosely by DFT, which in a few left the potential's cell as it was.", "In our tests the cohesive energies of 22 transition metals missed by 0.4 eV per atom on average, and a compound carries its elements' errors in proportion.", "The states at the Fermi level are averaged over about 0.1 eV.", "A label such as La1 counts that element's sites, in the structure's order.", "The formation energy is relative to double hcp La, hcp Y (ferromagnetic in r²SCAN, unlike the real metal; the moments lower that metal by about 40 meV per Y atom) and orthorhombic S₈.", "Our list of phases has no other structure of this formula, so none was compared."], "values": {"formation_energy_eV_per_atom": -2.401, "energy_above_hull_meV_per_atom": 8, "cohesive_energy_eV_per_atom": 5.86, "band_gap_eV": 0.0, "states_at_fermi_level_per_eV_per_atom": 0.59, "unenhanced_sommerfeld_coefficient_mJ_per_K2_per_mol_of_atoms": 1.38, "density_g_per_cm3": 5.45, "volume_Å3_per_atom": 24.76, "magnetic_order": "none", "dimensions_of_bonding": 3, "is_polar": false, "nearest_neighbours_Å": {"Y–S": 2.81, "La–S": 2.92}, "neighbours": {"La1": "6 S (4 at 2.92 and 2 at 3.01 Å) [LaS₆ octahedron, angles 86 to 94°]", "La2": "6 S (2 at 2.92, 2 at 2.93 and 2 at 2.99 Å) [LaS₆ octahedron, angles 86 to 93°]", "La3": "6 S (4 at 2.92 and 2 at 2.93 Å) [LaS₆ octahedron, angles 86 to 92°]", "Y": "6 S (4 at 2.81 and 2 at 2.82 Å) [YS₆ octahedron]", "S1": "1 Y at 2.82 Å and 5 La (4 at 2.93 and 1 at 3.01 Å)", "S2": "1 Y at 2.81 Å and 5 La (4 at 2.92 and 1 at 2.99 Å)"}, "lowest_mixture_of_other_formulas": [{"formula": "LaS", "space_group": "Fm-3m", "share_of_atoms": 0.667, "formation_energy_eV_per_atom": -2.435, "structure_is_from": "the Materials Project"}, {"formula": "LaYS2", "space_group": "R-3m", "share_of_atoms": 0.333, "formation_energy_eV_per_atom": -2.354, "structure_is_by_analogy": true}], "energy_above_that_mixture_meV_per_atom": 8}, "structure": {"cell": {"a": 7.141, "b": 12.365, "c": 7.14, "beta": 109.51}, "sites": [["La", "2a", 0, 0, 0], ["La", "4g", 0, 0.3298, 0], ["La", "4h", 0, 0.1662, 0.5], ["Y", "2d", 0, 0.5, 0.5], ["S", "4i", 0.2607, 0, 0.745], ["S", "8j", 0.2408, 0.3392, 0.7409]], "relaxed_in": "r²SCAN", "before_relaxation": {"source": "a calculated one from the Alexandria database", "space_group": "C2/m", "cell": {"a": 7.13, "b": 12.366, "c": 7.131, "beta": 109.66}, "sites": [["La", "2a", 0, 0, 0], ["La", "4g", 0, 0.3304, 0], ["La", "4h", 0, 0.1663, 0.5], ["Y", "2d", 0, 0.5, 0.5], ["S", "4i", 0.2593, 0, 0.7455], ["S", "8j", 0.2419, 0.3385, 0.7419]]}}, "notes_on_the_results": {"notes": ["Through their 6 S, La1 and La2 each share edges with 10 La and 2 Y, and corners with 4 La (La–S–La 175 to 176°) and 2 Y. Through its 6 S, La3 shares edges with 9 La and 3 Y, and corners with 6 La (La–S–La 175 to 176°). Through its 6 S, Y shares edges with 12 La, and corners with 6 La.", "The relaxed crystal is itself among the listed phases, one from Alexandria.", "No lower state came from starting with parallel or opposed spins."]}, "run_times": {"relaxation_and_ground_state": ["The learned potential PET-MAD, first guess at the structure, which DFT may not use (12 atoms): 10 s on 4 vCPUs (Intel Xeon).", "r²SCAN single point, 3 runs (12 atoms): from 14 s (36 k-points, spin-polarised) to 18 s (5×5×5 k-mesh, light settings) on 4 vCPUs (AMD EPYC), summing to 46 s.", "r²SCAN single point, 9 runs: from 8 s (12 atoms, 5×5×5 k-mesh, spin-polarised, light settings) to 22 s (24 atoms, 60 k-points, spin-polarised, light settings) on 16 vCPUs (AMD EPYC), summing to 2.1 min.", "r²SCAN relaxation, 2 runs (12 atoms, 4 steps): 13 s (135 k-points) and 15 s (288 k-points) on 16 vCPUs (AMD EPYC).", "r²SCAN single point with band energies (12 atoms, 180 k-points, bands at 241 k-points): 21 s on 16 vCPUs (AMD EPYC).", "Together these used 51 vCPU-minutes."]}}